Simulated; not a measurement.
{"formula": "Cu2InAlSe4", "space_group": "I-42m", "property": "point defect", "of": {"defect": "N on Se's site"}, "method": {"name": "HSE06 supercell at one k-point, with the atoms held where r²SCAN left them after a search in PBEsol, and corrected for its size", "program": "VASP 6.6.1, with our DFT code for the band gap and the permittivities, and pydefect 0.10.1 for the correction"}, "notes": ["Charges from +1 to −1 were calculated, in a supercell of 48 atoms whose images lie 10.6 Å apart. There, at one mean-value k-point, away from Γ, VASP relaxed eight defect structures with PBEsol, and then, with r²SCAN, the best at each charge that the defect held. A relaxation stops, often at its first step in the second functional, once it is predicted to gain under 4 meV more in the first or 8 meV in the second, and that gain is counted. One that runs out of steps may have up to 50 meV left. The size correction (after Kumagai and Oba) uses a static permittivity of 9.9 to 10.8 by axis, from our DFT code's perturbation theory with r²SCAN. That functional gives this crystal a direct gap of only 0.43 eV, so the permittivity is a rough one, from a coarse k-mesh that avoids the points of high symmetry.", "Only the nearest neighbours are listed, so longer bonds may be left out.", "The remaining notes are on the crystal's structure and ground state.", "r²SCAN puts Cu's and Ag's filled d levels too high, so such a compound's gap is typically 0.6 to 1.1 eV too narrow, and can close."], "caution": "Some of these results are doubtful; see the notes after them.", "structure": {"cell": {"a": 5.694, "c": 11.354}, "sites": [["Cu", "4d", 0, 0.5, 0.25], ["In", "2a", 0, 0, 0], ["Al", "2b", 0, 0, 0.5], ["Se", "8i", 0.2341, 0.2341, 0.3673]], "relaxed_in": "r²SCAN", "starting_structure": "a calculated one from the Alexandria database"}, "values": {"host_band_gap_eV": 1.18, "stable_charges": [0, -1], "transition_levels": [{"charges": "0/-1", "above_valence_band_eV": null, "below_conduction_band_eV": null}]}, "ground_state": {"method": "r²SCAN", "program": "our DFT code", "energy_above_hull_meV_per_atom": 5, "magnetic_order": "none"}, "notes_on_the_results": {"notes": ["VASP then ran HSE06 on two of the defect's structures and on the perfect cell, with the atoms held. Those are the states that were stable in r²SCAN or might become so, and the hybrid hasn't tested any other charge. The valence-band top is the perfect cell's highest level, moved by r²SCAN's step from its k-point to the true top, and the gap of 1.2 eV is HSE06's by our DFT code.", "A carrier that is widely spread in r²SCAN isn't shown to be localised in the hybrid. In so small a cell its exchange with itself and the size correction then make its level too deep, so that isn't settled. In our tests such acceptors came out 0.15 to 0.35 eV deeper than measured.", "As the Fermi level rises through the gap, the defect's charge goes from 0 to −1. (0/−1) isn't settled, and came out 0.31 eV above the valence-band top and 0.87 eV below the conduction-band bottom. No positive state was found to be stable in the gap.", "Counting from the valence-band top, the study from r²SCAN's energies, in the same gap, has (0/−1) shallow, about 0.08 eV from the valence-band top by a hydrogen-like model.", "At a charge of −1, it has 1 Al at 1.83 Å, 2 Cu at 1.96 Å and 1 In at 2.15 Å, where Se had 1 Al at 2.41 Å, 2 Cu at 2.42 Å and 1 In at 2.62 Å, and lies 0.3 Å off the site. At a charge of 0, with one unpaired electron and 55% of the atoms' spin on two Cu and one N, it has 1 Al at 1.83 Å, 2 Cu at 1.96 Å and 1 In at 2.16 Å, where Se had 1 Al at 2.41 Å, 2 Cu at 2.42 Å and 1 In at 2.62 Å, and lies 0.3 Å off the site.", "Another form of this crystal is 1 meV per atom lower, so this one may be unstable to a distortion that this supercell can't hold."], "on_the_method": {"known_error": "Only two deep acceptors' levels were checked, which were 0.06 and 0.13 eV deeper than measured."}}, "run_times": {"this_property": ["Our DFT code, r²SCAN single point (8 atoms, 75 k-points): 9 s on 4 vCPUs (Intel Xeon).", "Our DFT code, HSE06 single point with band energies (8 atoms, 75 k-points, bands at 1 k-point): 45 s on 16 vCPUs (Intel Xeon).", "Our DFT code, r²SCAN single point with band energies (8 atoms, 5×5×5 k-mesh, bands at 4 k-points): 9 s on 4 vCPUs (Intel Xeon).", "Our DFT code, r²SCAN DFPT permittivity and Born charges with their ground state (8 atoms, 75 k-points): 17 min on 4 vCPUs (Intel Xeon).", "Our DFT code, r²SCAN DFPT Γ-point phonons with their ground state (8 atoms, 75 k-points): 16 min on 16 vCPUs (Intel Xeon).", "pydefect, finite-size charge corrections, 8 runs: 2 to 3 s each on 4 vCPUs, summing to 18 s.", "Its runs, timed or not, include those on the perfect crystal, and the semilocal search for the defect's structures."]}}